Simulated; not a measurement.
{"formula": "Sr3In9Ga2", "space_group": "Immm", "property": "optical response and colour of a metal", "method": {"name": "r²SCAN", "program": "dft", "known_error": "In our tests on 21 metals, its reflectance near 633 nm missed the measured one by 4 percentage points in the median, but by 19 to 28 in copper, TiN and AuAl₂, and in an earlier test by 38 in VN."}, "notes": ["The spectrum is that of independent particles, without local fields or spin–orbit coupling. The free electrons' damping isn't calculated, but taken as 0.1 eV. The transitions between bands are smeared by 0.1 eV, and their lifetimes, which would smooth peaks and dips, are left out.", "A reflectance is a flat surface's at normal incidence, and the colour is that of its mirror reflection in daylight. They and ε are means over polarisations. The film is free-standing and has that mean ε, and the sunlight is AM1.5G. The sphere is far smaller than the wavelength, and a value for a range is a mean over photon energy. The dip is the lowest clear local minimum from 390 to 750 nm, and its place is only rough.", "The lowest plasmon is taken as the first energy at which ε₁ rises through zero with an ε₂ under 2, or under 5 if that zero is sharp. The strongest peak of energy loss can lie far higher. Over 8 eV ε₁ often grazes zero, so the plasmon can be many eV wide, and another zero could have counted. Its energy hasn't been tested against measurement."], "values": {"unscreened_plasma_energy_of_free_electrons_eV": 4.1, "least_unscreened_plasma_energy_over_polarisations_eV": 3.48, "polarisation_of_plasmon_and_onset": "along c", "lowest_plasmon_eV": 11.14, "interband_onset_eV": null, "reflectance_percent": {"450 nm": 68, "550 nm": 65, "633 nm": 64, "650 nm": 64}, "permittivity_at_633_nm": {"ε1": -8.1, "ε2": 25}, "dip_in_reflectance": {"wavelength_nm": 600, "reflectance_percent": 64}, "interband_ε2": {"0.5 eV": 95, "0.75 eV": 67, "1 eV": 52, "1.25 eV": 42, "1.5 eV": 31, "2 eV": 24, "3 eV": 13, "5 eV": 3.3}, "plasmonic_quality_−ε1/ε2_at_633_nm": 0.33, "colour_CIELAB": {"L*": 84, "a*": 0, "b*": -2, "C*": 3}, "sunlight_absorbed_by_an_opaque_piece_percent": 31, "daylight_through_a_10_nm_film_percent": 17, "width_of_hyperbolic_range_eV": 0.0, "absorption_of_a_small_sphere_in_water_um2_per_um3": {"400 to 700 nm": 12, "700 to 1350 nm": 3.7}, "mean_interband_ε2_from_800_to_2500_nm": 54}, "structure": {"cell": {"a": 4.994, "b": 10.933, "c": 13.901}, "sites": [["Sr", "2a", 0, 0, 0], ["Sr", "4i", 0, 0, 0.3111], ["In", "2d", 0.5, 0, 0.5], ["In", "8l", 0, 0.2787, 0.1444], ["In", "8l", 0, 0.3674, 0.3496], ["Ga", "4h", 0, 0.189, 0.5]], "relaxed_in": "r²SCAN", "starting_structure": "a calculated one from the Alexandria database"}, "ground_state": {"method": "r²SCAN", "program": "dft", "energy_above_hull_meV_per_atom": 39, "magnetic_order": "none"}, "notes_on_the_results": {"notes": ["The free electrons' plasma energy is 4.10 eV (4.3 along a, 3.5 along b and 4.4 along c). The plasmon is given for light polarised along c, where the crystal conducts best. With the transitions between bands, the lowest plasmon lies at 11.14 eV, where that polarisation's ε₁ rises through zero and ε₂, with the free electrons' part, is 0.22.", "For light polarised along c, the ε₂ of the transitions between bands is already over 1 at 0.3 eV, the lowest energy that is looked at, so no onset is given. A clear window, in which it stays under 1 just above the plasmon, is looked for only where the plasmon lies under 5 eV.", "The absorption of a small sphere of it in water has no strong, clear peak between 0.5 and 5 eV, but rises to 136 μm² per μm³ by 5 eV. The sphere's plasmon needs ε₁ near −3.5 and a small ε₂.", "From 0.59 eV to 1.09 eV, ε₁ is negative for one polarisation and positive for another. But to count as hyperbolic it has to be larger in size than ε₂ in both, and no such range is 0.05 eV wide. Within that stretch it comes nearest at 0.91 eV, where ε is −51 + 64i along a, 3.6 + 58i along b and −9.5 + 55i along c."]}, "run_times": {"this_property": ["r²SCAN single point with independent-particle optics (14 atoms, 160 k-points, 80-point k-mesh for the optics, 207 bands, k·p interpolation between the k-points): 6.1 min on 4 vCPUs (Intel Xeon)."]}}